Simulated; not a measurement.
{"formula": "In2Te3", "space_group": "Imm2", "property": "formation and cohesive energy", "units": {"formation energy": "eV per atom", "cohesive energy": "eV per atom"}, "notes": ["These energies are for 0 K, without zero-point motion, and without spin–orbit coupling unless their method names it.", "The starting structure is a calculated one from the Materials Project, with 5 atoms in the primitive cell.", "The real crystal is zinc blende with a third of its In sites empty, at random or in a large superstructure. This is a small ordered model of it, in Imm2.", "A method without structure_from relaxed the crystal itself. Its time sums all of its runs on this crystal, with any search of magnetic orders. A method with structure_from starts from that ground state, whose runs its time leaves out, and so does one with relaxed_again_from, which then relaxes the crystal by its own method. Runs on elements and free atoms, which many crystals share, are mostly left out too. Machines differ, so like runs' times can differ severalfold. K-points are counted before symmetry."], "calculated": {"learned potentials": [{"method": "MACE-MPA-0 (a learned potential that was trained on PBE), at its own relaxed structure and not DFT's", "program": "UPET 0.3.1; MACE 0.3.16; ASE 3.30", "values": {"formation energy": -0.337}, "vCPU_hours": 0.64, "longest_run": "The learned potentials MACE-MPA-0, PET-MAD, PET-OMat and PET-OMATPES, relaxation in each (42 atoms): 1.8 min on 4 vCPUs (AMD EPYC)", "time_is_shared_with": ["PET-MAD", "PET-OMATPES", "PET-OMat"]}, {"method": "PET-MAD (a learned potential that was trained on r²SCAN), at its own relaxed structure and not DFT's", "program": "UPET 0.3.1; MACE 0.3.16; ASE 3.30", "values": {"formation energy": -0.464}, "vCPU_hours": 0.64, "longest_run": "The learned potentials MACE-MPA-0, PET-MAD, PET-OMat and PET-OMATPES, relaxation in each (42 atoms): 1.8 min on 4 vCPUs (AMD EPYC)", "time_is_shared_with": ["PET-OMATPES", "PET-OMat", "MACE-MPA-0"]}, {"method": "PET-OMat (a learned potential that was trained on PBE), at its own relaxed structure and not DFT's", "program": "UPET 0.3.1; MACE 0.3.16; ASE 3.30", "values": {"formation energy": -0.322}, "vCPU_hours": 0.64, "longest_run": "The learned potentials MACE-MPA-0, PET-MAD, PET-OMat and PET-OMATPES, relaxation in each (42 atoms): 1.8 min on 4 vCPUs (AMD EPYC)", "time_is_shared_with": ["PET-MAD", "PET-OMATPES", "MACE-MPA-0"]}, {"method": "PET-OMATPES (a learned potential that was trained on r²SCAN), at its own relaxed structure and not DFT's", "program": "UPET 0.3.1; MACE 0.3.16; ASE 3.30", "values": {"formation energy": -0.458}, "vCPU_hours": 0.64, "longest_run": "The learned potentials MACE-MPA-0, PET-MAD, PET-OMat and PET-OMATPES, relaxation in each (42 atoms): 1.8 min on 4 vCPUs (AMD EPYC)", "time_is_shared_with": ["PET-MAD", "PET-OMat", "MACE-MPA-0"]}], "the local density approximation": [{"method": "LDA", "program": "our DFT code", "notes": ["Its PAW files were made for PBE, and in tests two programs' LDA formation energies typically differed by 0.01 eV per atom, and by 0.02 in oxides."], "values": {"formation energy": -0.245}, "vCPU_hours": 0.25, "longest_run": "Our DFT code, LDA relaxation (5 atoms, 240 k-points, 2 steps): 63 s on 4 vCPUs (Intel Xeon)"}], "GGAs": [{"method": "AM05", "program": "VASP 6.6.1", "values": {"formation energy": -0.275}}, {"method": "BLYP", "program": "our DFT code", "values": {"formation energy": -0.388}, "vCPU_hours": 0.54, "longest_run": "Our DFT code, BLYP relaxation (5 atoms, 200 k-points, 3 steps): 92 s on 4 vCPUs (Intel Xeon)"}, {"method": "PBE", "program": "VASP 6.6.1", "values": {"formation energy": -0.308}}, {"method": "PBE", "program": "our DFT code", "values": {"formation energy": -0.311}, "vCPU_hours": 0.24, "longest_run": "Our DFT code, PBE relaxation (5 atoms, 120 k-points, 8 steps): 89 s on 4 vCPUs (Intel Xeon)"}, {"method": "PBEsol", "program": "our DFT code", "values": {"formation energy": -0.252}, "vCPU_hours": 0.25, "longest_run": "Our DFT code, PBEsol relaxation (5 atoms, 192 k-points, 8 steps): 2.0 min on 4 vCPUs (Intel Xeon)"}, {"method": "PBEsol", "program": "VASP 6.6.1", "values": {"formation energy": -0.249}}, {"method": "revPBE", "program": "our DFT code", "values": {"formation energy": -0.345}, "vCPU_hours": 0.27, "longest_run": "Our DFT code, revPBE relaxation (5 atoms, 120 k-points, 12 steps): 2.3 min on 4 vCPUs (Intel Xeon)"}, {"method": "RPBE", "program": "our DFT code", "values": {"formation energy": -0.345}, "vCPU_hours": 0.19, "longest_run": "Our DFT code, RPBE relaxation (5 atoms, 120 k-points, 13 steps): 78 s on 4 vCPUs (Intel Xeon)"}], "GGAs with dispersion forces": [{"method": "BEEF-vdW", "program": "VASP 6.6.1", "values": {"formation energy": -0.313}}, {"method": "optB86b-vdW", "program": "VASP 6.6.1", "values": {"formation energy": -0.256}}, {"method": "optB88-vdW", "program": "VASP 6.6.1", "values": {"formation energy": -0.283}}, {"method": "PBE+D3", "program": "our DFT code", "values": {"formation energy": -0.246}, "vCPU_hours": 0.26, "longest_run": "Our DFT code, PBE+D3 relaxation (5 atoms, 120 k-points, 9 steps): 2.5 min on 4 vCPUs (Intel Xeon)"}, {"method": "rev-vdW-DF2", "program": "VASP 6.6.1", "values": {"formation energy": -0.259}}, {"method": "revPBE+D3", "program": "our DFT code", "values": {"formation energy": -0.219}, "vCPU_hours": 0.17, "longest_run": "Our DFT code, revPBE+D3 relaxation (5 atoms, 120 k-points, 9 steps): 51 s on 4 vCPUs (Intel Xeon)"}, {"method": "rVV10", "program": "VASP 6.6.1", "values": {"formation energy": -0.265}}, {"method": "vdW-DF-cx", "program": "VASP 6.6.1", "values": {"formation energy": -0.232}}, {"method": "vdW-DF2", "program": "VASP 6.6.1", "values": {"formation energy": -0.322}}, {"method": "vdW-DF3-opt2", "program": "VASP 6.6.1", "values": {"formation energy": -0.252}}, {"method": "BEEF-vdW, with its ensemble's spread", "program": "VASP 6.6.1", "relaxed_again_from": "r²SCAN+rVV10", "uncertainty_of_the_calculation": {"formation energy": 0.06}, "values": {"formation energy": -0.313}}], "meta-GGAs": [{"method": "LAK", "program": "VASP 6.6.1", "values": {"formation energy": -0.489}}, {"method": "MS2", "program": "VASP 6.6.1", "values": {"formation energy": -0.289}}, {"method": "revTPSS", "program": "VASP 6.6.1", "notes": ["In our tests this functional took one or more elements, which it isn't run on, to energies that seem too low by over 0.1 eV per atom. A compound could do the same."], "values": {"formation energy": -0.268}}, {"method": "r²SCAN", "program": "our DFT code", "values": {"formation energy": -0.447, "cohesive energy": 2.77}, "vCPU_hours": 0.17, "longest_run": "Our DFT code, r²SCAN relaxation (5 atoms, 120 k-points, 7 steps): 60 s on 4 vCPUs (Intel Xeon)"}, {"method": "r²SCAN", "program": "VASP 6.6.1", "values": {"formation energy": -0.446, "cohesive energy": 2.76}}, {"method": "r²SCAN", "program": "ABINIT 10.8.3", "values": {"formation energy": -0.446}}, {"method": "r²SCAN+D3", "program": "our DFT code", "values": {"formation energy": -0.421}, "vCPU_hours": 0.17, "longest_run": "Our DFT code, r²SCAN+D3 relaxation (5 atoms, 120 k-points, 7 steps): 58 s on 4 vCPUs (Intel Xeon)"}, {"method": "r²SCAN+D4", "program": "our DFT code", "values": {"formation energy": -0.43}, "vCPU_hours": 0.36, "longest_run": "Our DFT code, r²SCAN+D4 relaxation (5 atoms, 120 k-points, 7 steps): 3.0 min on 4 vCPUs (Intel Xeon)"}, {"method": "r²SCAN+rVV10", "program": "our DFT code", "values": {"formation energy": -0.411, "cohesive energy": 2.97}, "vCPU_hours": 0.45, "longest_run": "Our DFT code, r²SCAN+rVV10 relaxation (5 atoms, 120 k-points, 7 steps): 96 s on 4 vCPUs (Intel Xeon)"}, {"method": "SCAN", "program": "VASP 6.6.1", "values": {"formation energy": -0.362}}, {"method": "r²SCAN+rVV10, corrected for spin–orbit coupling", "program": "our DFT code", "structure_from": "r²SCAN+rVV10", "spin_orbit_shift_from": {"formation energy": "r²SCAN+rVV10+SOC in our DFT code", "cohesive energy": "r²SCAN+rVV10+SOC in our DFT code"}, "values": {"formation energy": -0.407}, "vCPU_hours": 0.041, "longest_run": "Our DFT code, r²SCAN+rVV10+SOC single point with band energies (5 atoms, 64 k-points, bands at 9 k-points): 37 s on 4 vCPUs (AMD EPYC)"}, {"method": "r²SCAN, corrected for spin–orbit coupling", "program": "our DFT code", "structure_from": "r²SCAN", "spin_orbit_shift_from": {"formation energy": "r²SCAN+SOC in our DFT code", "cohesive energy": "r²SCAN+SOC in our DFT code"}, "values": {"formation energy": -0.443}, "vCPU_hours": 0.031, "longest_run": "Our DFT code, r²SCAN+SOC single point with band energies (5 atoms, 64 k-points, bands at 9 k-points): 28 s on 4 vCPUs (AMD EPYC)"}], "hybrid functionals": [{"method": "B3LYP", "program": "our DFT code", "values": {"formation energy": -0.48}, "vCPU_hours": 1.7, "longest_run": "Our DFT code, B3LYP relaxation (5 atoms, 48 k-points, 7 steps): 4.0 min on 16 vCPUs (Intel Xeon)"}, {"method": "HSE06", "program": "our DFT code", "values": {"formation energy": -0.43}, "vCPU_hours": 1.2, "longest_run": "Our DFT code, HSE06 single point with band energies (5 atoms, 72 k-points, bands at 2 k-points): 96 s on 16 vCPUs (Intel Xeon)"}, {"method": "HSE06", "program": "VASP 6.6.1", "values": {"formation energy": -0.438}}, {"method": "HSE06+D3", "program": "our DFT code", "values": {"formation energy": -0.355}, "vCPU_hours": 4.0, "longest_run": "Our DFT code, HSE06+D3 relaxation (5 atoms, 48 k-points, 8 steps): 9.8 min on 16 vCPUs (Intel Xeon)"}, {"method": "HSEsol", "program": "our DFT code", "values": {"formation energy": -0.397}, "vCPU_hours": 3.0, "longest_run": "Our DFT code, HSEsol relaxation (5 atoms, 48 k-points, 7 steps): 8.8 min on 16 vCPUs (Intel Xeon)"}, {"method": "PBE0", "program": "our DFT code", "values": {"formation energy": -0.45}, "vCPU_hours": 2.1, "longest_run": "Our DFT code, PBE0 relaxation (5 atoms, 48 k-points, 4 steps): 4.8 min on 16 vCPUs (Intel Xeon)"}, {"method": "r²SCAN0", "program": "our DFT code", "values": {"formation energy": -0.538}, "vCPU_hours": 1.3, "longest_run": "Our DFT code, r²SCAN0 relaxation (5 atoms, 48 k-points, 5 steps): 2.7 min on 16 vCPUs (Intel Xeon)"}, {"method": "r²SCANh", "program": "our DFT code", "values": {"formation energy": -0.485}, "vCPU_hours": 1.1, "longest_run": "Our DFT code, r²SCANh relaxation (5 atoms, 48 k-points, 4 steps): 2.3 min on 16 vCPUs (Intel Xeon)"}, {"method": "HSE06, corrected for spin–orbit coupling", "program": "our DFT code", "structure_from": "HSE06", "spin_orbit_shift_from": {"formation energy": "r²SCAN+SOC in our DFT code"}, "values": {"formation energy": -0.427}, "vCPU_hours": 0.61, "longest_run": "Our DFT code, HSE06+SOC single point (5 atoms, 32 k-points): 2.2 min on 16 vCPUs (AMD EPYC)"}], "the RPA": [{"method": "RPA", "program": "VASP 6.6.1", "structure_from": "r²SCAN+rVV10", "uncertainty_of_the_calculation": {"formation energy": 0.03, "cohesive energy": 0.06}, "notes": ["The RPA's orbitals, r²SCAN's and not PBEsol's, were chosen here partly because they matched measured energies and volumes slightly better, in tests that may have included this crystal."], "values": {"formation energy": -0.4, "cohesive energy": 2.71}}]}, "without_a_value": [{"methods": ["r²SCAN-L in VASP"], "why": "Our set-up doesn't run it."}, {"methods": ["OFR2 in VASP"], "why": "Our set-up doesn't run it."}, {"methods": ["AFQMC on cohesion"], "why": "It gave no result. On the k-mesh that it needs, the RPA that corrects for the cell's size could outlast the 20 hours that a run is given here. The check before a run only estimates that mesh, so it passes some cells that are then refused."}, {"methods": ["diffusion Monte Carlo on cohesion, using Quantum ESPRESSO 7.5 only for DFT steps"], "why": "It gave no result. The calculation failed on In₂Te₃ in Imm2. It has almost no gap in LDA, whose orbitals this tool takes, and the tool is set up only for a clear one."}], "notes_on_the_results": {"notes_on_several_methods": [{"methods": ["PBE+D3", "revPBE+D3", "rVV10", "r²SCAN+D3", "r²SCAN+D4", "HSE06+D3"], "note": "Its formation energy is from fcc In (space group Fm-3m, not its usual form) and trigonal Te (space group P3_121)."}]}}